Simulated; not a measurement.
{"formula": "C16H14O5", "space_group": "P2_1", "property": "Bader charges", "method": {"name": "r²SCAN+rVV10, with Bader's analysis of the density", "program": "our DFT code", "known_error": "In our tests on over 100 crystals, our DFT code's and VASP's mean charges of an element differed by 0.01 e in the median, and by about 0.3 e at most, in perchlorates, where our DFT code's match a calculation with all the electrons."}, "notes": ["Sites are numbered by element in the order of the structure's list, and are given only where an element's atoms differ by 0.05 e or more.", "A Bader charge is not an oxidation state: in a salt it's usually smaller, and in an alloy it also counts how the atoms share the space.", "Our own script averages the atoms' charges, and gives any maximum of the density on a bond between two like atoms of a non-metal or metalloid to those atoms.", "The remaining notes are on the crystal's structure and ground state.", "In a crystal of molecules, the gap in r²SCAN+rVV10 was typically 35 to 45% narrower than by G₀W₀ in our tests."], "caution": "The crystal's structure or ground state is in some doubt; see the notes after the results.", "values": {"mean_charges_e": {"C": 0.25, "H": 0.15, "O": -1.21}, "charges_of_unlike_sites_e": {"C1": -0.05, "C2": -0.04, "C3": -0.04, "C4": 1.73, "C5": -0.04, "C6": -0.04, "C7": -0.04, "C8": -0.04, "C9": -0.04, "C10": 0.46, "C11": -0.04, "C12": -0.04, "C13": 1.64, "C14": -0.03, "C15": -0.04, "C16": 0.59, "H1": 0.06, "H2": 0.06, "H3": 0.67, "H4": 0.05, "H5": 0.09, "H6": 0.06, "H7": 0.07, "H8": 0.08, "H9": 0.06, "H10": 0.11, "H11": 0.06, "H12": 0.06, "H13": 0.06, "H14": 0.63, "O1": -1.26, "O2": -1.22, "O3": -1.15, "O4": -1.24, "O5": -1.17}, "mean_basin_volumes_Å3": {"C": 10.0, "H": 5.9, "O": 16.6}}, "structure": {"cell": {"a": 10.131, "b": 6.375, "c": 11.503, "beta": 113.6}, "sites": [["C", "2a", 0.0198, 0.0679, 0.1433], ["C", "2a", 0.0452, 0.7608, 0.9006], ["C", "2a", 0.0508, 0.4166, 0.8156], ["C", "2a", 0.1717, 1, 0.5302], ["C", "2a", 0.1815, 0.8023, 0.9047], ["C", "2a", 0.187, 0.4584, 0.8189], ["C", "2a", 0.2531, 0.6504, 0.8648], ["C", "2a", 0.2701, 0.6006, 0.4198], ["C", "2a", 0.2642, 0.4929, 0.3128], ["C", "2a", 0.3237, 0.922, 0.5555], ["C", "2a", 0.3237, 0.8045, 0.4422], ["C", "2a", 0.3092, 0.5899, 0.2266], ["C", "2a", 0.385, 0.8632, 0.772], ["C", "2a", 0.3641, 0.7929, 0.2498], ["C", "2a", 0.3725, 0.9001, 0.3578], ["C", "2a", 0.4027, 0.6972, 0.8708], ["H", "2a", -0.0105, 0.8789, 0.9315], ["H", "2a", -0.0001, 0.2661, 0.7814], ["H", "2a", 0.0463, 0.2293, 0.45], ["H", "2a", 0.1257, 1.0347, 0.1457], ["H", "2a", 0.2335, 0.526, 0.486], ["H", "2a", 0.2328, 0.9526, 0.9389], ["H", "2a", 0.2221, 0.3347, 0.2967], ["H", "2a", 0.2429, 0.3409, 0.7877], ["H", "2a", 0.3023, 0.5084, 0.1414], ["H", "2a", 0.3968, 0.0562, 0.5788], ["H", "2a", 0.4009, 0.8662, 0.1832], ["H", "2a", 0.4169, 0.0575, 0.3766], ["H", "2a", 0.4461, 0.555, 0.8464], ["H", "2a", 0.4722, 0.1686, 0.9496], ["O", "2a", 0.0891, 0.9074, 0.5648], ["O", "2a", 0.1434, 0.1761, 0.4655], ["O", "2a", 0.3664, 0.7783, 0.6604], ["O", "2a", 0.3825, 0.0505, 0.7892], ["O", "2a", 0.4966, 0.7815, 0.9879]], "relaxed_in": "r²SCAN+rVV10", "starting_structure": "a measured one from the Crystallography Open Database"}, "ground_state": {"method": "r²SCAN+rVV10", "program": "our DFT code", "energy_above_hull_meV_per_atom": 206, "magnetic_order": "none"}, "notes_on_the_results": {"notes": ["The basins leave out 4% of the cell, where the density is under 0.001 electrons per bohr³.", "The remaining notes are on the crystal's structure and ground state.", "The crystal's relaxation moved far from the starting structure.", "Its volume ends 6% smaller than in the measured structure from which it began. The calculation leaves out thermal and zero-point expansion."]}, "run_times": {"this_property": ["Our DFT code, r²SCAN+rVV10 single point with Bader charges (70 atoms, 60 k-points): 57 s on 16 vCPUs (Intel Xeon)."]}}